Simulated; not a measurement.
{"material": "amorphous GaScO₃ on 4H-SiC", "family": "amorphous insulators on GaN and silicon carbide", "design": {"channel": "4H-SiC", "host": "Ga", "guest": "Sc", "share": 0.5, "nitrogen": 0}, "what": "one periodic stack of amorphous GaScO₃ and 4H-SiC(0001), with two interfaces", "formula": "Ga21Sc21C120H24O75Si120", "method": "Quenched from the melt with the learned potential PET-MAD, and partly relaxed in r²SCAN with the channel's inner planes held. The barriers use this stack's line-up, HSE06 edges for the channel, and dielectric-dependent PBE0 edges for the vibrating glass. The channel is two mirrored halves, whose backs are capped with hydrogen and face each other across a gap.", "check_against_measurements": {"summary": "Barriers for holes were compared with 18 photoemission values from three groups, mostly of simple oxides on GaN. A change of insulator within one group's values was 0.63 eV off, against 1.03 eV for predicting no change, but among the metal oxides alone it was hardly better than predicting no change. Barriers for electrons failed the same check (1.6 eV off, no better than no change), and oxynitrides, the interface's own dipole and the other properties are unchecked.", "properties": {"barrier for holes": {"bar": "missed, with an error in a change of 0.63 eV, where 0.5 was allowed and predicting no change gives 1.03", "least_change_taken_as_resolved": "0.65 eV"}}, "failed": {"barrier for electrons": "an error in a change of 1.63 eV, against a bar of 0.50 and 1.60 for predicting no change"}}, "known_limit": "Against 12 measured cases on GaN and SiC, ten of this method's conduction edges were within about 0.8 eV, as often high as low. MgO's was about 3 eV too low, and that of an oxide of Al and Ti 1.5 eV too high. So a change in the barrier for electrons between insulators was no better than predicting none.", "caveats": ["By our own rule, a cell is partly crystallised if its cations' strongest Bragg peak is over half a perfect crystal's. Glassy ones have 0.15 to 0.4 of it, and some lie between.", "The hybrid's gaps of these glasses can miss those of real films by about 2 eV either way. Silica's is 9.9 eV against a measured 8.9 (Afanas'ev and Stesmans, 2000), and MgO's barriers on GaN are 2.3 eV for holes and 0.1 for electrons, against a measured 1.2 and 2.8 (Supardan and colleagues, 2019)."], "quench_ps": 14.4, "partly_crystallised": false, "strongest_bragg_peak_of_the_cations": 0.333, "barriers_ev": {"electrons": 0.156, "holes": 2.143}, "r2scan_gap_at_one_k_point_ev": 2.315, "largest_force_left_ev_angstrom": 0.053, "structure_from_learned_potential": {"lattice_angstrom": [[9.228, 5.328, 0.0], [-9.228, 5.328, 0.0], [0.0, 0.0, 45.526]], "sites_fractional": [["Si", 0.9986, 0.5037, 0.6032], ["Si", 0.1672, 0.8361, 0.6016], ["Si", 0.9991, 0.0029, 0.6028], ["Si", 0.1658, 0.3342, 0.6032], ["Si", 0.3354, 0.6692, 0.6027], ["Si", 0.3335, 0.1694, 0.6027], ["Si", 0.4987, 0.5044, 0.602], ["Si", 0.6663, 0.8366, 0.6023], ["Si", 0.5032, 0.0037, 0.602], ["Si", 0.6671, 0.3383, 0.6016], ["Si", 0.8334, 0.6726, 0.6023], ["Si", 0.8335, 0.1709, 0.6032], ["C", 0.1677, 0.6681, 0.5889], ["C", 0.3351, 0.0029, 0.5887], ["C", 0.1663, 0.1677, 0.5886], ["C", 0.3324, 0.5022, 0.5887], ["C", 0.5006, 0.8357, 0.5881], ["C", 0.4999, 0.3375, 0.5884], ["C", 0.666, 0.6699, 0.5885], ["C", 0.8324, 0.0034, 0.5887], ["C", 0.668, 0.1711, 0.5885], ["C", 0.8334, 0.5048, 0.5884], ["C", 0.0007, 0.8368, 0.5882], ["C", 0.9995, 0.3367, 0.5891], ["Si", 0.1668, 0.6665, 0.5471], ["Si", 0.3335, 0.0005, 0.547], ["Si", 0.1664, 0.1666, 0.5471], ["Si", 0.3329, 0.5003, 0.547], ["Si", 0.5001, 0.8336, 0.5468], ["Si", 0.4998, 0.3341, 0.5468], ["Si", 0.6665, 0.6671, 0.5468], ["Si", 0.8332, 0.0008, 0.547], ["Si", 0.6671, 0.1674, 0.5469], ["Si", 0.8334, 0.5009, 0.5469], ["Si", 0.0001, 0.8341, 0.5468], ["Si", 0.9997, 0.3338, 0.5473], ["C", 0.1667, 0.5, 0.5329], ["C", 0.3333, 0.8333, 0.5329], ["C", 0.1667, 1.0, 0.5329], ["C", 0.3333, 0.3333, 0.5329], ["C", 0.5, 0.6667, 0.5329], ["C", 0.5, 0.1667, 0.5329], ["C", 0.6667, 0.5, 0.5329], ["C", 0.8333, 0.8333, 0.5329], ["C", 0.6667, 1.0, 0.5329], ["C", 0.8333, 0.3333, 0.5329], ["C", 0.0, 0.6667, 0.5329], ["C", 0.0, 0.1667, 0.5329], ["Si", 0.1667, 0.5, 0.4913], ["Si", 0.3333, 0.8333, 0.4913], ["Si", 0.1667, 1.0, 0.4913], ["Si", 0.3333, 0.3333, 0.4913], ["Si", 0.5, 0.6667, 0.4913], ["Si", 0.5, 0.1667, 0.4913], ["Si", 0.6667, 0.5, 0.4913], ["Si", 0.8333, 0.8333, 0.4913], ["Si", 0.6667, 1.0, 0.4913], ["Si", 0.8333, 0.3333, 0.4913], ["Si", 0.0, 0.6667, 0.4913], ["Si", 0.0, 0.1667, 0.4913], ["C", 0.1667, 0.6667, 0.4775], ["C", 0.3333, 0.0, 0.4775], ["C", 0.1667, 0.1667, 0.4775], ["C", 0.3333, 0.5, 0.4775], ["C", 0.5, 0.8333, 0.4775], ["C", 0.5, 0.3333, 0.4775], ["C", 0.6667, 0.6667, 0.4775], ["C", 0.8333, 0.0, 0.4775], ["C", 0.6667, 0.1667, 0.4775], ["C", 0.8333, 0.5, 0.4775], ["C", 0.0, 0.8333, 0.4775], ["C", 0.0, 0.3333, 0.4775], ["Si", 0.1667, 0.6667, 0.436], ["Si", 0.3333, 0.0, 0.436], ["Si", 0.1667, 0.1667, 0.436], ["Si", 0.3333, 0.5, 0.436], ["Si", 0.5, 0.8333, 0.436], ["Si", 0.5, 0.3333, 0.436], ["Si", 0.6667, 0.6667, 0.436], ["Si", 0.8333, 0.0, 0.436], ["Si", 0.6667, 0.1667, 0.436], ["Si", 0.8333, 0.5, 0.436], ["Si", 0.0, 0.8333, 0.436], ["Si", 0.0, 0.3333, 0.436], ["C", 1.0, 0.5, 0.4223], ["C", 0.1667, 0.8333, 0.4223], ["C", 0.0, 0.0, 0.4223], ["C", 0.1667, 0.3333, 0.4223], ["C", 0.3333, 0.6667, 0.4223], ["C", 0.3333, 0.1667, 0.4223], ["C", 0.5, 0.5, 0.4223], ["C", 0.6667, 0.8333, 0.4223], ["C", 0.5, 1.0, 0.4223], ["C", 0.6667, 0.3333, 0.4223], ["C", 0.8333, 0.6667, 0.4223], ["C", 0.8333, 0.1667, 0.4223], ["Si", 1.0, 0.5, 0.3807], ["Si", 0.1667, 0.8333, 0.3807], ["Si", 0.0, 0.0, 0.3807], ["Si", 0.1667, 0.3333, 0.3807], ["Si", 0.3333, 0.6667, 0.3807], ["Si", 0.3333, 0.1667, 0.3807], ["Si", 0.5, 0.5, 0.3807], ["Si", 0.6667, 0.8333, 0.3807], ["Si", 0.5, 1.0, 0.3807], ["Si", 0.6667, 0.3333, 0.3807], ["Si", 0.8333, 0.6667, 0.3807], ["Si", 0.8333, 0.1667, 0.3807], ["C", 0.1667, 0.6667, 0.3669], ["C", 0.3333, 0.0, 0.3669], ["C", 0.1667, 0.1667, 0.3669], ["C", 0.3333, 0.5, 0.3669], ["C", 0.5, 0.8333, 0.3669], ["C", 0.5, 0.3333, 0.3669], ["C", 0.6667, 0.6667, 0.3669], ["C", 0.8333, 0.0, 0.3669], ["C", 0.6667, 0.1667, 0.3669], ["C", 0.8333, 0.5, 0.3669], ["C", 0.0, 0.8333, 0.3669], ["C", 0.0, 0.3333, 0.3669], ["H", 0.1667, 0.6667, 0.3434], ["H", 0.3333, 0.0, 0.3434], ["H", 0.1667, 0.1667, 0.3434], ["H", 0.3333, 0.5, 0.3434], ["H", 0.5, 0.8333, 0.3434], ["H", 0.5, 0.3333, 0.3434], ["H", 0.6667, 0.6667, 0.3434], ["H", 0.8333, 0.0, 0.3434], ["H", 0.6667, 0.1667, 0.3434], ["H", 0.8333, 0.5, 0.3434], ["H", 0.0, 0.8333, 0.3434], ["H", 0.0, 0.3333, 0.3434], ["Si", 0.0003, 0.5001, 0.0009], ["Si", 0.1676, 0.8372, 0.999], ["Si", 0.9999, 0.003, 0.9997], ["Si", 0.1705, 0.3371, 0.9996], ["Si", 0.3313, 0.6657, 0.9984], ["Si", 0.336, 0.1684, 0.0011], ["Si", 0.501, 0.5007, 0.9999], ["Si", 0.6686, 0.8323, 0.9998], ["Si", 0.5003, 0.9973, 0.9997], ["Si", 0.6673, 0.3326, 0.0017], ["Si", 0.8329, 0.6662, 0.0015], ["Si", 0.8334, 0.1653, 0.9999], ["C", 0.1665, 0.6688, 0.0131], ["C", 0.3349, 0.0006, 0.0139], ["C", 0.1679, 0.1683, 0.0133], ["C", 0.3345, 0.5024, 0.0137], ["C", 0.4995, 0.8312, 0.0128], ["C", 0.5014, 0.334, 0.0144], ["C", 0.6671, 0.666, 0.0143], ["C", 0.8343, 0.0005, 0.014], ["C", 0.6664, 0.165, 0.0137], ["C", 0.834, 0.4997, 0.0144], ["C", 0.0004, 0.8358, 0.0132], ["C", 0.0015, 0.3337, 0.0135], ["Si", 0.167, 0.6673, 0.0549], ["Si", 0.3336, 0.9999, 0.0553], ["Si", 0.1667, 0.1671, 0.0552], ["Si", 0.3336, 0.5009, 0.0551], ["Si", 0.4996, 0.8326, 0.0548], ["Si", 0.5001, 0.3334, 0.0556], ["Si", 0.6665, 0.6665, 0.0554], ["Si", 0.8336, 1.0, 0.0553], ["Si", 0.6663, 0.1659, 0.0553], ["Si", 0.8336, 0.5, 0.0558], ["Si", 0.0002, 0.8342, 0.0551], ["Si", 0.0005, 0.3333, 0.0552], ["C", 0.1667, 0.5, 0.069], ["C", 0.3333, 0.8333, 0.069], ["C", 0.1667, 1.0, 0.069], ["C", 0.3333, 0.3333, 0.069], ["C", 0.5, 0.6667, 0.069], ["C", 0.5, 0.1667, 0.069], ["C", 0.6667, 0.5, 0.069], ["C", 0.8333, 0.8333, 0.069], ["C", 0.6667, 1.0, 0.069], ["C", 0.8333, 0.3333, 0.069], ["C", 0.0, 0.6667, 0.069], ["C", 0.0, 0.1667, 0.069], ["Si", 0.1667, 0.5, 0.1106], ["Si", 0.3333, 0.8333, 0.1106], ["Si", 0.1667, 1.0, 0.1106], ["Si", 0.3333, 0.3333, 0.1106], ["Si", 0.5, 0.6667, 0.1106], ["Si", 0.5, 0.1667, 0.1106], ["Si", 0.6667, 0.5, 0.1106], ["Si", 0.8333, 0.8333, 0.1106], ["Si", 0.6667, 1.0, 0.1106], ["Si", 0.8333, 0.3333, 0.1106], ["Si", 0.0, 0.6667, 0.1106], ["Si", 0.0, 0.1667, 0.1106], ["C", 0.1667, 0.6667, 0.1245], ["C", 0.3333, 0.0, 0.1245], ["C", 0.1667, 0.1667, 0.1245], ["C", 0.3333, 0.5, 0.1245], ["C", 0.5, 0.8333, 0.1245], ["C", 0.5, 0.3333, 0.1245], ["C", 0.6667, 0.6667, 0.1245], ["C", 0.8333, 0.0, 0.1245], ["C", 0.6667, 0.1667, 0.1245], ["C", 0.8333, 0.5, 0.1245], ["C", 0.0, 0.8333, 0.1245], ["C", 0.0, 0.3333, 0.1245], ["Si", 0.1667, 0.6667, 0.1659], ["Si", 0.3333, 0.0, 0.1659], ["Si", 0.1667, 0.1667, 0.1659], ["Si", 0.3333, 0.5, 0.1659], ["Si", 0.5, 0.8333, 0.1659], ["Si", 0.5, 0.3333, 0.1659], ["Si", 0.6667, 0.6667, 0.1659], ["Si", 0.8333, 0.0, 0.1659], ["Si", 0.6667, 0.1667, 0.1659], ["Si", 0.8333, 0.5, 0.1659], ["Si", 0.0, 0.8333, 0.1659], ["Si", 0.0, 0.3333, 0.1659], ["C", 1.0, 0.5, 0.1796], ["C", 0.1667, 0.8333, 0.1796], ["C", 0.0, 0.0, 0.1796], ["C", 0.1667, 0.3333, 0.1796], ["C", 0.3333, 0.6667, 0.1796], ["C", 0.3333, 0.1667, 0.1796], ["C", 0.5, 0.5, 0.1796], ["C", 0.6667, 0.8333, 0.1796], ["C", 0.5, 1.0, 0.1796], ["C", 0.6667, 0.3333, 0.1796], ["C", 0.8333, 0.6667, 0.1796], ["C", 0.8333, 0.1667, 0.1796], ["Si", 1.0, 0.5, 0.2212], ["Si", 0.1667, 0.8333, 0.2212], ["Si", 0.0, 0.0, 0.2212], ["Si", 0.1667, 0.3333, 0.2212], ["Si", 0.3333, 0.6667, 0.2212], ["Si", 0.3333, 0.1667, 0.2212], ["Si", 0.5, 0.5, 0.2212], ["Si", 0.6667, 0.8333, 0.2212], ["Si", 0.5, 1.0, 0.2212], ["Si", 0.6667, 0.3333, 0.2212], ["Si", 0.8333, 0.6667, 0.2212], ["Si", 0.8333, 0.1667, 0.2212], ["C", 0.1667, 0.6667, 0.2351], ["C", 0.3333, 0.0, 0.2351], ["C", 0.1667, 0.1667, 0.2351], ["C", 0.3333, 0.5, 0.2351], ["C", 0.5, 0.8333, 0.2351], ["C", 0.5, 0.3333, 0.2351], ["C", 0.6667, 0.6667, 0.2351], ["C", 0.8333, 0.0, 0.2351], ["C", 0.6667, 0.1667, 0.2351], ["C", 0.8333, 0.5, 0.2351], ["C", 0.0, 0.8333, 0.2351], ["C", 0.0, 0.3333, 0.2351], ["H", 0.1667, 0.6667, 0.2586], ["H", 0.3333, 0.0, 0.2586], ["H", 0.1667, 0.1667, 0.2586], ["H", 0.3333, 0.5, 0.2586], ["H", 0.5, 0.8333, 0.2586], ["H", 0.5, 0.3333, 0.2586], ["H", 0.6667, 0.6667, 0.2586], ["H", 0.8333, 0.0, 0.2586], ["H", 0.6667, 0.1667, 0.2586], ["H", 0.8333, 0.5, 0.2586], ["H", 0.0, 0.8333, 0.2586], ["H", 0.0, 0.3333, 0.2586], ["Ga", 0.0855, 0.0658, 0.8204], ["Sc", 0.5875, 0.748, 0.7282], ["O", 0.6818, 0.8297, 0.9646], ["Sc", 0.0268, 0.1821, 0.6672], ["O", 0.1782, 0.6984, 0.6879], ["O", 0.1224, 0.4009, 0.85], ["O", 0.1573, 0.1683, 0.6996], ["O", 0.9431, 0.7642, 0.8603], ["Sc", 0.9972, 0.6849, 0.6653], ["Sc", 0.4915, 0.1557, 0.7168], ["O", 0.2558, 0.9688, 0.8596], ["O", 0.3809, 0.2329, 0.7462], ["O", 0.8339, 0.9643, 0.9112], ["O", 0.5146, 0.3549, 0.6945], ["O", 0.8859, 0.2563, 0.7728], ["O", 0.9565, 0.8262, 0.689], ["Ga", 0.8327, 0.4965, 0.9471], ["O", 0.8286, 0.1735, 0.6397], ["O", 0.5053, 0.4494, 0.7987], ["O", 0.1738, 0.6587, 0.9086], ["Ga", 0.579, 0.7386, 0.8797], ["O", 0.772, 0.4718, 0.7543], ["O", 0.5288, 0.5344, 0.7404], ["Sc", 0.7917, 0.7865, 0.9363], ["Sc", 0.3282, 0.1412, 0.8833], ["O", 0.8371, 0.9998, 0.6863], ["O", 0.0024, 0.0088, 0.9625], ["O", 0.1793, 0.7051, 0.8479], ["O", 0.824, 0.5058, 0.9084], ["O", 0.0054, 0.2826, 0.9137], ["Sc", 0.1084, 0.7774, 0.8821], ["O", 0.6633, 0.9215, 0.762], ["Sc", 0.14, 0.2804, 0.8811], ["O", 0.3468, 0.1799, 0.6384], ["Sc", 0.8247, 0.3436, 0.6683], ["Ga", 0.4987, 0.3387, 0.6545], ["O", 0.6734, 0.335, 0.965], ["O", 0.8, 0.6896, 0.7993], ["O", 0.6425, 0.6459, 0.9072], ["O", 0.6474, 0.507, 0.8537], ["O", 0.7762, 0.7268, 0.7434], ["Ga", 0.2262, 0.5526, 0.7614], ["O", 0.9313, 0.0876, 0.8069], ["O", 0.0107, 0.8578, 0.9131], ["O", 0.3827, 0.7277, 0.7519], ["O", 0.18, 0.3467, 0.9635], ["Sc", 0.7145, 0.5614, 0.7114], ["O", 0.496, 0.9949, 0.9633], ["Ga", 0.8251, 0.842, 0.6629], ["O", 0.2159, 0.2547, 0.8081], ["Sc", 0.3585, 0.8198, 0.9309], ["O", 0.9962, 0.3387, 0.6871], ["O", 0.1605, 0.3262, 0.6383], ["O", 0.8386, 0.6907, 0.6384], ["O", 0.1742, 0.8538, 0.9632], ["Sc", 0.267, 0.6067, 0.869], ["O", 0.338, 0.0014, 0.9174], ["O", 0.4468, 0.6123, 0.8512], ["Ga", 0.1482, 0.5142, 0.6956], ["Sc", 0.056, 0.3206, 0.8082], ["Ga", 0.2465, 0.8737, 0.8244], ["O", 0.9898, 0.4956, 0.9643], ["O", 0.0885, 0.5405, 0.7343], ["Sc", 0.3402, 0.8575, 0.6625], ["O", 0.6629, 0.3428, 0.6381], ["O", 0.3498, 0.6787, 0.639], ["O", 0.6643, 0.8328, 0.639], ["O", 0.8306, 0.1609, 0.9644], ["O", 0.5069, 0.3116, 0.9105], ["O", 0.0611, 0.0792, 0.8607], ["O", 0.512, 0.9987, 0.638], ["O", 0.3276, 0.5216, 0.694], ["O", 0.9735, 0.0156, 0.7505], ["Ga", 0.0506, 0.9833, 0.7145], ["O", 0.3419, 0.173, 0.9644], ["Ga", 0.3434, 0.3168, 0.7768], ["Sc", 0.1361, 0.4786, 0.934], ["O", 0.9831, 0.5096, 0.639], ["Ga", 0.9211, 0.9163, 0.8796], ["Ga", 0.9247, 0.1197, 0.9364], ["O", 0.4432, 0.003, 0.7468], ["Sc", 0.5016, 0.1646, 0.9412], ["O", 0.4964, 0.4909, 0.9646], ["Ga", 0.4767, 0.6518, 0.6657], ["Ga", 0.9243, 0.4363, 0.7594], ["Sc", 0.336, 0.3538, 0.7169], ["Ga", 0.7804, 0.6895, 0.8383], ["O", 0.241, 0.3911, 0.7563], ["O", 0.3129, 0.661, 0.9624], ["O", 0.7437, 0.8286, 0.8569], ["Sc", 0.6688, 0.0117, 0.6703], ["O", 0.3393, 0.9869, 0.6949], ["O", 0.1085, 0.869, 0.7391], ["O", 0.6471, 0.6839, 0.6879], ["O", 0.0851, 0.5104, 0.7901], ["O", 0.2827, 0.4653, 0.9068], ["Sc", 0.2657, 0.8352, 0.7263], ["Ga", 0.4604, 0.4544, 0.8381], ["Ga", 0.6562, 0.486, 0.894], ["O", 0.6653, 0.1751, 0.6926], ["O", 0.8319, 0.6551, 0.9651], ["Ga", 0.49, 0.9089, 0.7741], ["O", 0.4574, 0.79, 0.8967], ["O", 0.4154, 0.9062, 0.8092], ["Sc", 0.961, 0.8379, 0.7691], ["O", 0.4962, 0.5044, 0.6391], ["O", 0.1687, 0.8313, 0.6376], ["O", 0.3434, 0.3079, 0.8623], ["O", 0.5019, 0.8252, 0.6893], ["O", 0.8483, 0.5172, 0.6899], ["Ga", 0.1563, 0.9913, 0.9387], ["Sc", 0.353, 0.3655, 0.9352], ["Ga", 0.667, 0.5592, 0.7716], ["O", 0.1143, 0.9215, 0.805], ["O", 0.9848, 0.0012, 0.6386], ["O", 0.2025, 0.1632, 0.9151], ["Ga", 0.8516, 0.0692, 0.7686]]}, "structure_after_r2scan": {"lattice_angstrom": [[9.228, 5.328, 0.0], [-9.228, 5.328, 0.0], [0.0, 0.0, 45.526]], "sites_fractional": [["Si", 0.9975, 0.5012, 0.6028], ["Si", 0.1662, 0.8336, 0.6014], ["Si", 0.9983, 0.0006, 0.6023], ["Si", 0.1649, 0.3318, 0.6029], ["Si", 0.3343, 0.6665, 0.6022], ["Si", 0.3323, 0.167, 0.6024], ["Si", 0.4979, 0.5019, 0.6016], ["Si", 0.6654, 0.834, 0.6019], ["Si", 0.5018, 0.0009, 0.6018], ["Si", 0.6661, 0.3359, 0.6013], ["Si", 0.8326, 0.6701, 0.6019], ["Si", 0.8324, 0.1681, 0.6027], ["C", 0.1667, 0.6661, 0.5887], ["C", 0.334, 0.0007, 0.5886], ["C", 0.1657, 0.1658, 0.5884], ["C", 0.3316, 0.4998, 0.5886], ["C", 0.4998, 0.8335, 0.588], ["C", 0.4991, 0.3354, 0.5882], ["C", 0.6652, 0.6676, 0.5884], ["C", 0.8316, 0.0012, 0.5885], ["C", 0.6669, 0.1689, 0.5885], ["C", 0.8323, 0.5026, 0.5883], ["C", 0.0, 0.8349, 0.5881], ["C", 0.9987, 0.3345, 0.589], ["Si", 0.1667, 0.666, 0.547], ["Si", 0.3333, 0.0, 0.5469], ["Si", 0.1663, 0.1661, 0.547], ["Si", 0.3328, 0.4998, 0.5469], ["Si", 0.5, 0.8332, 0.5467], ["Si", 0.4997, 0.3338, 0.5467], ["Si", 0.6663, 0.6667, 0.5467], ["Si", 0.8329, 0.0004, 0.5469], ["Si", 0.6669, 0.167, 0.5468], ["Si", 0.8332, 0.5005, 0.5468], ["Si", 0.0001, 0.8337, 0.5468], ["Si", 0.9996, 0.3334, 0.5472], ["C", 0.1667, 0.5, 0.5329], ["C", 0.3333, 0.8333, 0.5329], ["C", 0.1667, 1.0, 0.5329], ["C", 0.3333, 0.3333, 0.5329], ["C", 0.5, 0.6667, 0.5329], ["C", 0.5, 0.1667, 0.5329], ["C", 0.6667, 0.5, 0.5329], ["C", 0.8333, 0.8333, 0.5329], ["C", 0.6667, 1.0, 0.5329], ["C", 0.8333, 0.3333, 0.5329], ["C", 0.0, 0.6667, 0.5329], ["C", 0.0, 0.1667, 0.5329], ["Si", 0.1667, 0.5, 0.4913], ["Si", 0.3333, 0.8333, 0.4913], ["Si", 0.1667, 1.0, 0.4913], ["Si", 0.3333, 0.3333, 0.4913], ["Si", 0.5, 0.6667, 0.4913], ["Si", 0.5, 0.1667, 0.4913], ["Si", 0.6667, 0.5, 0.4913], ["Si", 0.8333, 0.8333, 0.4913], ["Si", 0.6667, 1.0, 0.4913], ["Si", 0.8333, 0.3333, 0.4913], ["Si", 0.0, 0.6667, 0.4913], ["Si", 0.0, 0.1667, 0.4913], ["C", 0.1667, 0.6667, 0.4775], ["C", 0.3333, 0.0, 0.4775], ["C", 0.1667, 0.1667, 0.4775], ["C", 0.3333, 0.5, 0.4775], ["C", 0.5, 0.8333, 0.4775], ["C", 0.5, 0.3333, 0.4775], ["C", 0.6667, 0.6667, 0.4775], ["C", 0.8333, 0.0, 0.4775], ["C", 0.6667, 0.1667, 0.4775], ["C", 0.8333, 0.5, 0.4775], ["C", 0.0, 0.8333, 0.4775], ["C", 0.0, 0.3333, 0.4775], ["Si", 0.1667, 0.6667, 0.436], ["Si", 0.3333, 0.0, 0.436], ["Si", 0.1667, 0.1667, 0.436], ["Si", 0.3333, 0.5, 0.436], ["Si", 0.5, 0.8333, 0.436], ["Si", 0.5, 0.3333, 0.436], ["Si", 0.6667, 0.6667, 0.436], ["Si", 0.8333, 0.0, 0.436], ["Si", 0.6667, 0.1667, 0.436], ["Si", 0.8333, 0.5, 0.436], ["Si", 0.0, 0.8333, 0.436], ["Si", 0.0, 0.3333, 0.436], ["C", 1.0, 0.5, 0.4223], ["C", 0.1667, 0.8333, 0.4223], ["C", 0.0, 0.0, 0.4223], ["C", 0.1667, 0.3333, 0.4223], ["C", 0.3333, 0.6667, 0.4223], ["C", 0.3333, 0.1667, 0.4223], ["C", 0.5, 0.5, 0.4223], ["C", 0.6667, 0.8333, 0.4223], ["C", 0.5, 1.0, 0.4223], ["C", 0.6667, 0.3333, 0.4223], ["C", 0.8333, 0.6667, 0.4223], ["C", 0.8333, 0.1667, 0.4223], ["Si", 1.0, 0.5, 0.3807], ["Si", 0.1667, 0.8333, 0.3807], ["Si", 0.0, 0.0, 0.3807], ["Si", 0.1667, 0.3333, 0.3807], ["Si", 0.3333, 0.6667, 0.3807], ["Si", 0.3333, 0.1667, 0.3807], ["Si", 0.5, 0.5, 0.3807], ["Si", 0.6667, 0.8333, 0.3807], ["Si", 0.5, 1.0, 0.3807], ["Si", 0.6667, 0.3333, 0.3807], ["Si", 0.8333, 0.6667, 0.3807], ["Si", 0.8333, 0.1667, 0.3807], ["C", 0.1667, 0.6667, 0.3669], ["C", 0.3333, 0.0, 0.3669], ["C", 0.1667, 0.1667, 0.3669], ["C", 0.3333, 0.5, 0.3669], ["C", 0.5, 0.8333, 0.3669], ["C", 0.5, 0.3333, 0.3669], ["C", 0.6667, 0.6667, 0.3669], ["C", 0.8333, 0.0, 0.3669], ["C", 0.6667, 0.1667, 0.3669], ["C", 0.8333, 0.5, 0.3669], ["C", 0.0, 0.8333, 0.3669], ["C", 0.0, 0.3333, 0.3669], ["H", 0.1667, 0.6667, 0.3434], ["H", 0.3333, 0.0, 0.3434], ["H", 0.1667, 0.1667, 0.3434], ["H", 0.3333, 0.5, 0.3434], ["H", 0.5, 0.8333, 0.3434], ["H", 0.5, 0.3333, 0.3434], ["H", 0.6667, 0.6667, 0.3434], ["H", 0.8333, 0.0, 0.3434], ["H", 0.6667, 0.1667, 0.3434], ["H", 0.8333, 0.5, 0.3434], ["H", 0.0, 0.8333, 0.3434], ["H", 0.0, 0.3333, 0.3434], ["Si", 0.0001, 0.498, 0.0007], ["Si", 0.1671, 0.8351, 0.9988], ["Si", 0.999, 0.0005, 0.9996], ["Si", 0.1702, 0.3345, 0.9996], ["Si", 0.3307, 0.6633, 0.9983], ["Si", 0.3353, 0.1663, 0.001], ["Si", 0.5006, 0.4986, 0.9996], ["Si", 0.6675, 0.8305, 0.9997], ["Si", 0.4998, 0.9949, 0.9997], ["Si", 0.6669, 0.3309, 0.0015], ["Si", 0.8326, 0.6644, 0.0013], ["Si", 0.8326, 0.1633, 0.9996], ["C", 0.1661, 0.667, 0.0128], ["C", 0.3344, 0.9989, 0.0137], ["C", 0.1673, 0.166, 0.0131], ["C", 0.3344, 0.5004, 0.0135], ["C", 0.4989, 0.8292, 0.0128], ["C", 0.501, 0.3324, 0.0142], ["C", 0.6667, 0.6644, 0.014], ["C", 0.8335, 0.9987, 0.0138], ["C", 0.6661, 0.1635, 0.0135], ["C", 0.8338, 0.4982, 0.0142], ["C", 0.9999, 0.8338, 0.0131], ["C", 0.0012, 0.3318, 0.0132], ["Si", 0.1668, 0.6669, 0.0548], ["Si", 0.3335, 0.9996, 0.0552], ["Si", 0.1665, 0.1665, 0.0551], ["Si", 0.3336, 0.5005, 0.055], ["Si", 0.4995, 0.8321, 0.0548], ["Si", 0.5, 0.3331, 0.0555], ["Si", 0.6663, 0.6662, 0.0553], ["Si", 0.8335, 0.9997, 0.0552], ["Si", 0.6662, 0.1656, 0.0552], ["Si", 0.8333, 0.4996, 0.0557], ["Si", 0.0, 0.8337, 0.0551], ["Si", 0.0004, 0.333, 0.055], ["C", 0.1667, 0.5, 0.069], ["C", 0.3333, 0.8333, 0.069], ["C", 0.1667, 1.0, 0.069], ["C", 0.3333, 0.3333, 0.069], ["C", 0.5, 0.6667, 0.069], ["C", 0.5, 0.1667, 0.069], ["C", 0.6667, 0.5, 0.069], ["C", 0.8333, 0.8333, 0.069], ["C", 0.6667, 1.0, 0.069], ["C", 0.8333, 0.3333, 0.069], ["C", 0.0, 0.6667, 0.069], ["C", 0.0, 0.1667, 0.069], ["Si", 0.1667, 0.5, 0.1106], ["Si", 0.3333, 0.8333, 0.1106], ["Si", 0.1667, 1.0, 0.1106], ["Si", 0.3333, 0.3333, 0.1106], ["Si", 0.5, 0.6667, 0.1106], ["Si", 0.5, 0.1667, 0.1106], ["Si", 0.6667, 0.5, 0.1106], ["Si", 0.8333, 0.8333, 0.1106], ["Si", 0.6667, 1.0, 0.1106], ["Si", 0.8333, 0.3333, 0.1106], ["Si", 0.0, 0.6667, 0.1106], ["Si", 0.0, 0.1667, 0.1106], ["C", 0.1667, 0.6667, 0.1245], ["C", 0.3333, 0.0, 0.1245], ["C", 0.1667, 0.1667, 0.1245], ["C", 0.3333, 0.5, 0.1245], ["C", 0.5, 0.8333, 0.1245], ["C", 0.5, 0.3333, 0.1245], ["C", 0.6667, 0.6667, 0.1245], ["C", 0.8333, 0.0, 0.1245], ["C", 0.6667, 0.1667, 0.1245], ["C", 0.8333, 0.5, 0.1245], ["C", 0.0, 0.8333, 0.1245], ["C", 0.0, 0.3333, 0.1245], ["Si", 0.1667, 0.6667, 0.1659], ["Si", 0.3333, 0.0, 0.1659], ["Si", 0.1667, 0.1667, 0.1659], ["Si", 0.3333, 0.5, 0.1659], ["Si", 0.5, 0.8333, 0.1659], ["Si", 0.5, 0.3333, 0.1659], ["Si", 0.6667, 0.6667, 0.1659], ["Si", 0.8333, 0.0, 0.1659], ["Si", 0.6667, 0.1667, 0.1659], ["Si", 0.8333, 0.5, 0.1659], ["Si", 0.0, 0.8333, 0.1659], ["Si", 0.0, 0.3333, 0.1659], ["C", 1.0, 0.5, 0.1796], ["C", 0.1667, 0.8333, 0.1796], ["C", 0.0, 0.0, 0.1796], ["C", 0.1667, 0.3333, 0.1796], ["C", 0.3333, 0.6667, 0.1796], ["C", 0.3333, 0.1667, 0.1796], ["C", 0.5, 0.5, 0.1796], ["C", 0.6667, 0.8333, 0.1796], ["C", 0.5, 1.0, 0.1796], ["C", 0.6667, 0.3333, 0.1796], ["C", 0.8333, 0.6667, 0.1796], ["C", 0.8333, 0.1667, 0.1796], ["Si", 1.0, 0.5, 0.2212], ["Si", 0.1667, 0.8333, 0.2212], ["Si", 0.0, 0.0, 0.2212], ["Si", 0.1667, 0.3333, 0.2212], ["Si", 0.3333, 0.6667, 0.2212], ["Si", 0.3333, 0.1667, 0.2212], ["Si", 0.5, 0.5, 0.2212], ["Si", 0.6667, 0.8333, 0.2212], ["Si", 0.5, 1.0, 0.2212], ["Si", 0.6667, 0.3333, 0.2212], ["Si", 0.8333, 0.6667, 0.2212], ["Si", 0.8333, 0.1667, 0.2212], ["C", 0.1667, 0.6667, 0.2351], ["C", 0.3333, 0.0, 0.2351], ["C", 0.1667, 0.1667, 0.2351], ["C", 0.3333, 0.5, 0.2351], ["C", 0.5, 0.8333, 0.2351], ["C", 0.5, 0.3333, 0.2351], ["C", 0.6667, 0.6667, 0.2351], ["C", 0.8333, 0.0, 0.2351], ["C", 0.6667, 0.1667, 0.2351], ["C", 0.8333, 0.5, 0.2351], ["C", 0.0, 0.8333, 0.2351], ["C", 0.0, 0.3333, 0.2351], ["H", 0.1667, 0.6667, 0.2586], ["H", 0.3333, 0.0, 0.2586], ["H", 0.1667, 0.1667, 0.2586], ["H", 0.3333, 0.5, 0.2586], ["H", 0.5, 0.8333, 0.2586], ["H", 0.5, 0.3333, 0.2586], ["H", 0.6667, 0.6667, 0.2586], ["H", 0.8333, 0.0, 0.2586], ["H", 0.6667, 0.1667, 0.2586], ["H", 0.8333, 0.5, 0.2586], ["H", 0.0, 0.8333, 0.2586], ["H", 0.0, 0.3333, 0.2586], ["Ga", 0.0772, 0.0499, 0.8207], ["Sc", 0.5815, 0.7355, 0.7276], ["O", 0.6771, 0.8264, 0.9643], ["Sc", 0.0255, 0.176, 0.6664], ["O", 0.1761, 0.6907, 0.6881], ["O", 0.1184, 0.3866, 0.85], ["O", 0.1543, 0.1602, 0.6994], ["O", 0.9354, 0.7506, 0.86], ["Sc", 0.9954, 0.6792, 0.6648], ["Sc", 0.4913, 0.1483, 0.7165], ["O", 0.2468, 0.9525, 0.86], ["O", 0.3773, 0.2225, 0.7456], ["O", 0.8293, 0.9552, 0.9111], ["O", 0.5119, 0.3475, 0.6941], ["O", 0.8792, 0.2406, 0.7723], ["O", 0.9562, 0.822, 0.6884], ["Ga", 0.8323, 0.4935, 0.9472], ["O", 0.8267, 0.1682, 0.6394], ["O", 0.4979, 0.4323, 0.7984], ["O", 0.1712, 0.647, 0.9085], ["Ga", 0.5723, 0.7242, 0.8792], ["O", 0.7635, 0.4545, 0.754], ["O", 0.5247, 0.5243, 0.7401], ["Sc", 0.7833, 0.7781, 0.9366], ["Sc", 0.3278, 0.1278, 0.8835], ["O", 0.8349, 0.9936, 0.6857], ["O", 0.9996, 0.0037, 0.9622], ["O", 0.1684, 0.6875, 0.8481], ["O", 0.8261, 0.5028, 0.9083], ["O", 0.0022, 0.272, 0.9136], ["Sc", 0.0966, 0.758, 0.8825], ["O", 0.6557, 0.9048, 0.7618], ["Sc", 0.1365, 0.2663, 0.8812], ["O", 0.345, 0.176, 0.6381], ["Sc", 0.8223, 0.3376, 0.6675], ["Ga", 0.4969, 0.334, 0.654], ["O", 0.6724, 0.3321, 0.9646], ["O", 0.7912, 0.675, 0.7988], ["O", 0.6391, 0.6357, 0.9068], ["O", 0.6434, 0.4931, 0.8535], ["O", 0.7728, 0.713, 0.7429], ["Ga", 0.2192, 0.5383, 0.7612], ["O", 0.9225, 0.0705, 0.8068], ["O", 0.0078, 0.8501, 0.9126], ["O", 0.3736, 0.7145, 0.751], ["O", 0.18, 0.3405, 0.9634], ["Sc", 0.7102, 0.5512, 0.7108], ["O", 0.4951, 0.9903, 0.9633], ["Ga", 0.8247, 0.8373, 0.6623], ["O", 0.2053, 0.2369, 0.8072], ["Sc", 0.3582, 0.812, 0.9307], ["O", 0.9938, 0.3322, 0.6863], ["O", 0.1593, 0.3219, 0.6381], ["O", 0.8378, 0.6865, 0.638], ["O", 0.1719, 0.8495, 0.9629], ["Sc", 0.2606, 0.5918, 0.8689], ["O", 0.3414, 0.9945, 0.9172], ["O", 0.4401, 0.5956, 0.8509], ["Ga", 0.1454, 0.5061, 0.6954], ["Sc", 0.0472, 0.3038, 0.8084], ["Ga", 0.2349, 0.8564, 0.8249], ["O", 0.9894, 0.4917, 0.9639], ["O", 0.0803, 0.5241, 0.7342], ["Sc", 0.3382, 0.8507, 0.6621], ["O", 0.6613, 0.3392, 0.6379], ["O", 0.3478, 0.6739, 0.6387], ["O", 0.6631, 0.8282, 0.6386], ["O", 0.8282, 0.1577, 0.964], ["O", 0.5068, 0.3027, 0.91], ["O", 0.0504, 0.0664, 0.8606], ["O", 0.509, 0.9934, 0.6378], ["O", 0.3253, 0.5136, 0.6937], ["O", 0.9658, 0.0025, 0.7501], ["Ga", 0.0472, 0.976, 0.7144], ["O", 0.3415, 0.1697, 0.9641], ["Ga", 0.335, 0.3004, 0.7766], ["Sc", 0.1337, 0.4686, 0.9342], ["O", 0.9811, 0.5053, 0.6386], ["Ga", 0.9143, 0.9027, 0.8797], ["Ga", 0.9193, 0.1102, 0.9366], ["O", 0.445, 0.9939, 0.7464], ["Sc", 0.5007, 0.1585, 0.9416], ["O", 0.4967, 0.4881, 0.9641], ["Ga", 0.4744, 0.6455, 0.6651], ["Ga", 0.917, 0.4208, 0.7593], ["Sc", 0.3333, 0.345, 0.7164], ["Ga", 0.7741, 0.6768, 0.8378], ["O", 0.2379, 0.3794, 0.7557], ["O", 0.3124, 0.6557, 0.9622], ["O", 0.7372, 0.8156, 0.8566], ["Sc", 0.6668, 0.0053, 0.6698], ["O", 0.3378, 0.9798, 0.6949], ["O", 0.1055, 0.861, 0.7389], ["O", 0.6437, 0.6755, 0.6878], ["O", 0.0778, 0.4921, 0.79], ["O", 0.2788, 0.4529, 0.9065], ["Sc", 0.2641, 0.8285, 0.7261], ["Ga", 0.456, 0.4382, 0.838], ["Ga", 0.6557, 0.4771, 0.8939], ["O", 0.6623, 0.169, 0.6918], ["O", 0.8315, 0.6526, 0.9647], ["Ga", 0.4821, 0.8927, 0.7736], ["O", 0.4518, 0.7777, 0.8957], ["O", 0.3988, 0.8833, 0.8081], ["Sc", 0.9545, 0.8251, 0.7685], ["O", 0.4951, 0.5003, 0.6388], ["O", 0.1674, 0.8258, 0.6375], ["O", 0.3363, 0.2889, 0.8613], ["O", 0.4988, 0.8174, 0.6888], ["O", 0.8452, 0.511, 0.6892], ["Ga", 0.1511, 0.9829, 0.9386], ["Sc", 0.3518, 0.3573, 0.9358], ["Ga", 0.66, 0.5437, 0.7712], ["O", 0.1046, 0.9055, 0.8052], ["O", 0.9837, 0.9973, 0.6381], ["O", 0.2019, 0.1533, 0.9148], ["Ga", 0.8433, 0.0531, 0.7688]]}, "definitions": "The barrier for holes is the channel's valence edge less the insulator's, and that for electrons is the insulator's conduction edge less the channel's. By our own rule, the glass's valence edge passes over one filled level for every 20 anions, which in oxides usually puts it 0.2 to 0.7 eV under the highest, and with nitrogen can put it further. Its conduction edge passes over up to as many empty levels that are spread over fewer than ten atoms.", "run_times": ["r²SCAN and HSE06 on the channel's crystal (8 atoms): 8 s on 16 vCPUs (Intel Xeon).", "melt, quench and vibrations of the glass with PET-MAD, 6 runs (115 atoms): 1,742 to 2,979 s each on 4 vCPUs (AMD EPYC, Intel Xeon).", "r²SCAN relaxation of the glass in the DFT code, 6 runs (115 atoms): 110 to 466 s each on 16 vCPUs (AMD EPYC, Intel Xeon).", "levels of the glass in the DFT code, once with HSE06 and twice with dielectric-dependent PBE0, 6 runs (115 atoms): 327 to 579 s each on 16 vCPUs (AMD EPYC).", "melt and quench of the insulator on the channel with PET-MAD, 10 runs (285 atoms): 1,479 to 2,262 s each on 16 vCPUs (AMD EPYC).", "r²SCAN relaxation of the stack in the DFT code, 10 runs (381 atoms): 180 to 506 s each on 16 vCPUs (AMD EPYC, Intel Xeon)."]}